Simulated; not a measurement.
{"formula": "NiMn2O6", "space_group": "P-31m", "property": "band gap", "method": {"name": "HSE06, without phonons or spin–orbit coupling", "program": "The DFT code, with its own PAW data", "known_error": "In our tests on 44 magnetic insulators of 3d metals, HSE06 missed the measured gap, mostly an edge of absorption, by 0.7 eV on average, and was usually too wide."}, "notes": ["HSE06 can hold up moments and open a false gap in a compound that is really a metal, as many with one d electron or a mixed valence are.", "The remaining notes are on the crystal's structure and ground state.", "r²SCAN+U can choose the wrong magnetic order, or give one to a crystal that really has none."], "caution": "The crystal's structure or ground state is in some doubt; see the notes after the results.", "values": {"band_gap_eV": 0.19, "gap_type": null, "least_direct_gap_eV": null, "sizes_of_the_largest_moments_within_atomic_spheres_μB": {"Mn": 2.69, "Ni": 1.82, "O": 0.44}}, "structure": {"cell": {"a": 4.875, "c": 4.136}, "sites": [["Ni", "1a", 0, 0, 0], ["Mn", "2d", "1/3", "2/3", 0.5], ["O", "6k", 0.3525, 0, 0.257]], "relaxed_in": "r²SCAN+U (U = 2.4 eV on Ni and 1.7 eV on Mn)", "starting_structure": "a calculated one from the Open Quantum Materials Database"}, "ground_state": {"method": "r²SCAN+U", "program": "dft", "energy_above_hull_meV_per_atom": 139, "band_gap_eV": 0.0, "magnetic_order": "ferrimagnetic"}, "notes_on_the_results": {"notes": ["By itself the majority spin has a gap of 0.19 eV, and the minority spin one of 3.67.", "The band edges were sought over the whole zone, but the least direct gap wasn't.", "HSE06's state is the lowest that the DFT code found in a search among other orbitals, spin states and valences, in the ground state's cell and magnetic order.", "It lies 4.6 meV per atom below the state that HSE06 reaches without a search, which has no gap.", "Atoms of O whose moments are alike in size in r²SCAN+U, at about 0.32 μB, have from 0.12 to 0.44 μB in it.", "Its electrons have less symmetry than the structure, which wasn't relaxed in that state.", "A distortion would probably widen the gap.", "The search can miss a lower state, and doesn't try orders of the charges or orbitals that need a larger cell.", "The gap is from a k-mesh of 252 points, and is 3% narrower on one of 640.", "The remaining notes are on the crystal's structure and ground state.", "Another structure of this formula, one from the Materials Project in space group Cmce, lies 8 meV per atom below the crystal.", "The Ni and Mn ions lie on a symmetry axis and, by a rough count from the net moment, may have their d level partly filled, and no run started from a Jahn–Teller distortion that alternates from ion to ion. So r²SCAN+U could have missed a gap that needs such a distortion, or an order of the orbitals or charges.", "The crystal comes out as a metal with its U, which suits insulators: a U favours moments, and an order of charges or orbitals that would open a gap can be missed."]}, "run_times": {"this_property": ["HSE06 single point (9 atoms, 252 k-points, spin-polarised): 42 s on 16 vCPUs (Intel Xeon).", "HSE06 search for a lower state of the electrons (9 atoms, 252 k-points, spin-polarised): 7.6 min on 16 vCPUs (Intel Xeon).", "HSE06 single point with a search for the band edges (9 atoms, 252 k-points, spin-polarised): 73 s on 16 vCPUs (Intel Xeon).", "HSE06 single point with a search for the band edges, on a denser k-mesh (9 atoms, 640 k-points, spin-polarised): 3.6 min on 16 vCPUs (Intel Xeon).", "Together these used 3.5 vCPU-hours."]}}